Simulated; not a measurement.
{"fragment": "CH3CH2O", "formula": "C2H5O", "covered_by": "(CH3)3CN*, 5 in the cell, or 2.9 a nm²", "face": "Mo(110)", "about": "Part of a network of reactions for the thermal atomic layer deposition of Mo on itself. The slab was cut from the crystal at rev-vdW-DF2's lattice (a = 3.149 Å), and is 6.7 Å thick, with its lowest 50% of atoms held. In rev-vdW-DF2's tests of this slab with Cl, CO and an adatom, a finer k-mesh than the energies' moved an energy of adsorption by up to 0.03 eV (1.5%), a wider cell (where the site was the same) by 0.02 eV (0.8%), and more held layers by 0.02 eV (0.9%), where the percentages are of those energies' mean size. ", "method": "Plane-wave PAW DFT in our DFT code. rev-vdW-DF2 made the structures and vibrations, from starts that learned potentials proposed, and r²SCAN+rVV10, optB88-vdW and RPBE are single points on those structures. optB88-vdW is close kin to rev-vdW-DF2, so their agreement shows little. RPBE has no dispersion, so it binds large fragments too weakly, to the slab and to each other. A star marks what is adsorbed. Energies are electronic, with no zero-point energy unless they say so. PET-MAD ran with D3 dispersion. The slab is Mo100, with its lowest 50 atoms held, in a cell of 1.75 nm² by 25 Å, with a dipole correction. Its k-mesh is 2×2 shifted for structures and 3×3 for energies, which are extrapolated from a Gaussian smearing of 0.2 eV. Each energy had a search for lower electronic states. rev-vdW-DF2's also tested for a magnet, and the other methods have spin only where it found one. In a bond or a structure the slab's atoms are marked (s) and the layer's (l), and z is from the slab's highest atom under the layer alone. Atoms count as bonded within 1.22 times the sum of their covalent radii plus 0.1 Å, and hollows of different stacking aren't told apart. Wavenumbers are with the slab held still, so by the reduced mass the stretch of a bond to one of its atoms is too low, by up to about half where that atom is much the lighter. The layer is held still too, so the stretch of a heavy atom's bond to one of its light atoms can be several times too low. The layer's copies are spectators, and whatever the equation names is added to them. Every structure has that same count, which stay whole on the slab but are arranged anew, and its energy is taken against the layer alone, as its own search arranged it, which needn't be the lowest way. What is added can squeeze the spectators into the rest of a small cell, which can cost more than on a wide face at this coverage. Only a metal atom that is added, bare or in a complex, may bond to spectators, and not if one of its ligands is their like. Any other bond to one counts as another species, and so as another step. Whether such a layer would form, or last at a process's temperature, isn't tested here.", "the_layer_alone_in_rev-vdW-DF2": {"copies_by_their_bonds": {"N to 3 Mo": 5}}, "known_errors": ["Against 9 binding energies of H, O and small molecules on Ru, Rh and Ir, derived from measurements, the mean absolute error was 0.33 eV (29% of the mean size) in rev-vdW-DF2, 0.49 (43%) in r²SCAN+rVV10, 0.33 (29%) in optB88-vdW and 0.29 (25%) in RPBE. In rev-vdW-DF2, all of them were too strong. RPBE's error is mostly that of NH₃ and two alkanes, which it binds too weakly or not at all. In rev-vdW-DF2, 7 differences between them of over 0.2 eV (0.61 on average) were 25% off, and 100% had the right sign. So rev-vdW-DF2 missed our pass mark (0.2 eV and 25%, with differences under 50% off and 85% right in sign). Trends between faces are barely tested. No measured case had a halogen, a precursor or a large ligand, or was on Mo or a compound.", "That check is of clean faces. Among spectators only two values were checked, water's binding among O on Ru and CO's barrier to burning among O on Rh (with 0.44 of a layer, against the measured 0.5), and the mean absolute error was 0.18 eV (20% of the mean size) in rev-vdW-DF2, 0.33 (37%) in r²SCAN+rVV10, 0.18 (21%) in optB88-vdW and 0.27 (30%) in RPBE. These are too few for a pass.", "A lower arrangement may exist. A fragment that is no step's reactant has seldom had such a start.", "Of 161 random states and tops on covered faces, a search twice as long from another seed found one lower by over 0.1 eV for 29 (18%), by 1.12 eV at most, and only a higher one for 25. It found one for 1 of the 2 that had none.", "In 14 random cases with no spin in the narrower cells, VASP's r²SCAN+rVV10 gave the saddles' heights over their two ends within 0.008 eV of this program's on average (1.0% of their mean size), and 0.04 eV at worst."], "search": "The learned potential PET-MAD relaxed 73 starts, and then 32 changes to the lowest. Some were set aside, as a spectator broke up (2 starts); it broke up (1 start). Another learned potential relaxed the lowest again. DFT relaxed 4 of the proposed structures.", "reaction": "2 CH4(g) + H2O(g) → CH3CH2O* + 2.5 H2(g)", "its_energy_eV": {"covered": {"rev-vdW-DF2": 0.29, "r²SCAN+rVV10": 0.27, "optB88-vdW": 0.14, "RPBE": 2.0, "range": "1.86 eV, 276% of their mean size (0.15 eV without RPBE)", "signs": "agree"}, "clean": {"rev-vdW-DF2": -0.16, "r²SCAN+rVV10": -0.14, "optB88-vdW": -0.27, "RPBE": 0.97}}, "rise_from_the_clean_face_eV": {"rev-vdW-DF2": 0.45, "r²SCAN+rVV10": 0.41, "optB88-vdW": 0.4, "RPBE": 1.04, "range": "0.64 eV, 111% of their mean size (0.05 eV without RPBE)", "signs": "agree"}, "in_rev-vdW-DF2": {"bonded": "O to 3 Mo", "bonded_on_the_clean_face": "O to 3 Mo", "bonds_to_the_slab_Å": {"O8–Mo(s)": [2.15, 2.24, 2.26]}, "own_bonds_Å": {"C1–H2": 1.1, "C1–H3": 1.1, "C1–H4": 1.1, "C1–C5": 1.51, "C5–H6": 1.1, "C5–H7": 1.1, "C5–O8": 1.45}, "bader_charge_e": -0.64, "bader_charges_e": {"C1": 0.01, "H2": 0.0, "H3": 0.01, "H4": 0.0, "C5": 0.46, "H6": 0.01, "H7": 0.01, "O8": -1.14}, "work_function_eV": {"the_layer_alone": 3.5, "with_it": 3.31}, "wavenumbers_cm-1": "116 124 183 198 200 300 304 470 801 841 994 1083 1122 1256 1330 1350 1411 1429 1451 2934 2946 2987 3003 3019", "to_the_nearest_spectators_Å": ["H4–H(l) 1.99", "H7–H(l) 2.04", "H7–H(l) 2.11"], "structure_Å": "C1 0.00 0.00 3.34; H2 -0.02 -0.02 4.44; H3 0.91 0.53 3.01; H4 0.06 -1.03 2.96; C5 -1.25 0.67 2.82; H6 -2.15 0.16 3.18; H7 -1.30 1.72 3.15; O8 -1.30 0.67 1.37; Mo(s) -2.84 -0.17 -0.06; Mo(s) -0.02 -0.26 -0.09; Mo(s) -1.02 2.36 -0.07; H(l) 1.78 -1.96 3.30; H(l) -2.96 2.85 2.83; H(l) 0.46 2.87 2.96"}, "notes": ["Some of the clean face's values are from a cell of another width."], "run_times": ["a search for a fragment's layers with the learned potential PET-MAD (226 atoms): 4,236 s on 16 vCPUs (AMD EPYC).", "anneals by molecular dynamics, and relaxations with a learned potential, and not DFT (170 atoms): 142 s on one shared H100.", "relaxations with a learned potential, and not DFT, 2 runs (170 to 178 atoms): 2 to 4 s each on one shared H100.", "rev-vdW-DF2 relaxation of a slab in our DFT code, 8 runs (170 to 178 atoms): 277 to 924 s each on 16 vCPUs (AMD EPYC, Intel Xeon).", "a run of our DFT code that needed more memory, 3 runs (170 to 178 atoms): 297 to 406 s each on 16 vCPUs (AMD EPYC, Intel Xeon).", "rev-vdW-DF2 single point on a slab in our DFT code, with a search for lower electronic states, 3 runs (170 to 178 atoms): 300 to 304 s each on 32 vCPUs (AMD EPYC).", "a search for a fragment's poses with the learned potential PET-MAD (108 atoms): 529 s on 16 vCPUs (AMD EPYC).", "a search for a fragment's poses among spectators with the learned potential PET-MAD (178 atoms): 1,766 s on 16 vCPUs (AMD EPYC).", "r²SCAN+rVV10 single point on a slab in our DFT code, with a search for lower electronic states, 2 runs (170 to 178 atoms): 345 to 667 s each on 16 vCPUs (AMD EPYC, Intel Xeon).", "optB88-vdW single point on a slab in our DFT code, with a search for lower electronic states, 2 runs (170 to 178 atoms): 108 to 112 s each on 16 vCPUs (AMD EPYC).", "RPBE single point on a slab in our DFT code, with a search for lower electronic states, 2 runs (170 to 178 atoms): 95 to 101 s each on 16 vCPUs (AMD EPYC).", "rev-vdW-DF2 single point on a slab in our DFT code, with a search for lower electronic states (170 atoms): 82 s on 16 vCPUs (AMD EPYC).", "rev-vdW-DF2 force constants of an adsorbate by finite differences in our DFT code, 2 runs (178 atoms): 1,012 to 2,540 s each on 16 vCPUs (AMD EPYC, Intel Xeon)."]}